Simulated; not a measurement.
{"material": "amorphous Hf₅₀Al₃₀Ta₂₀ oxide", "family": "amorphous high-κ oxides", "design": {"base": "Hf", "second": "Al", "second_percent": 30, "third": "Ta", "third_percent": 20, "fourth": null, "fourth_percent": 0, "nitrogen": 0}, "nominal_atomic_percent": {"Al": 10.17, "Hf": 16.95, "O": 66.1, "Ta": 6.78}, "method": "One cell of this glass, which learned potentials quenched from the melt and DFT then relaxed. One cell's values scatter about the glass's. Springs kept the hot anions from pairing. So fast a quench leaves more disorder than a real glass has, and the composition may really crystallise or unmix. VASP then calculated the cells in r²SCAN+rVV10 at one k-point, without spin. A cell counts as relaxed if no force is over 0.15 eV/Å. A learned potential proposes how the ions follow a strain or a field, and directions in which it slides are pinned. That can leave one cell's modulus a fifth too high. The moduli are Voigt's averages, an upper bound. Neighbours are counted within 1.32 times the cation's usual distance to its three nearest anions, and their means are over the cations. The mean bond length averages each kind of bond's median. The formation energy is from the elements' crystals and molecules, whose runs had their own cutoff and k-meshes, with no correction. The electrons' responses are plain r²SCAN's. The spectrum is of independent electrons on a finer mesh, with the empty bands raised by HSE06's shift. Tauc's line is fitted where α is 30,000 to 200,000 per cm, and no gap is given where it ends well below the cells' lowest transitions. The index is at 633 nm, from ε∞ in a finite field, with that spectrum's dispersion.", "check_against_measurements": {"summary": "Against measurements on dense films and bulk glasses of oxides and oxynitrides, this method's mean error, and its root-mean-square error in a change, were: density 1% low and 5% (45 cases); Young's modulus 18% low and 21% (29 cases); index 1% high and 3% (34 cases); dielectric constant κ 3% low and 37% (76 cases); Tauc gap 13% low and 23% (31 cases, and 1 with no value). Over amorphous materials of all sorts, they were 1% high and 2% for 50 bond lengths, and 1% high and 13% for 53 coordination numbers. No formation energy or thermal conductivity was compared.", "properties": {"density": {"bar": "met", "least_change_taken_as_resolved": "12%"}, "Young's modulus": {"bar": "missed, with an error in a change of 21% (23% among films), against a bar of 11% and 64% for predicting no change", "least_change_taken_as_resolved": "26%"}, "refractive index": {"bar": "missed, with an error in a change of 4.1% among films, against a bar of 3.5% and 19% for predicting no change", "least_change_taken_as_resolved": "7%"}, "dielectric constant κ": {"bar": "missed, with an error in a change of 37% (45% among films), against a bar of 15% and 90% for predicting no change", "least_change_taken_as_resolved": "57%"}, "Tauc gap": {"bar": "missed, with an error in a change of 23%, against a bar of 9% and 39% for predicting no change", "least_change_taken_as_resolved": "26%"}, "mean bond length": {"bar": "missed, with an error in a change of 2.7% among films, against a bar of 2% and 22% for predicting no change", "least_change_taken_as_resolved": "4%"}, "mean coordination number": {"bar": "missed, with an error in a change of 13% (15% among films), against a bar of 10% and 69% for predicting no change", "least_change_taken_as_resolved": "17%"}}}, "atoms_in_the_cell": {"Al": 11, "Hf": 17, "O": 68, "Ta": 7}, "density_g_per_cm3": 7.561, "youngs_modulus_gpa": 147.472, "mean_coordination": 5.771, "mean_bond_length_angstrom": 2.006, "formation_energy_ev_per_atom": -3.445, "bulk_modulus_gpa": 130.729, "shear_modulus_gpa": 56.202, "failures": [], "structure_from_the_learned_potential": {"cubic_cell_side_angstrom": 10.793, "positions_angstrom": {"Al": [[8.581, 9.238, 2.48], [7.487, 1.618, 6.539], [4.286, 0.01, 0.524], [0.099, 7.219, 1.7], [5.042, 2.999, 0.958], [10.664, 5.929, 4.575], [7.92, 9.548, 8.148], [2.748, 10.239, 7.336], [4.309, 6.079, 5.268], [10.485, 0.004, 4.188], [6.728, 9.557, 0.178]], "Hf": [[5.548, 1.267, 8.775], [0.166, 2.76, 1.994], [2.08, 8.363, 4.983], [6.983, 0.953, 3.215], [1.438, 10.388, 1.811], [1.146, 2.654, 5.213], [8.656, 6.729, 9.997], [4.56, 5.824, 0.2], [7.67, 6.329, 2.579], [9.693, 4.147, 7.646], [0.849, 5.001, 10.08], [7.962, 3.662, 10.647], [6.145, 4.304, 7.978], [4.477, 3.105, 5.388], [10.701, 7.964, 7.532], [2.598, 5.206, 2.785], [2.413, 8.26, 10.284]], "O": [[0.304, 7.246, 5.622], [5.245, 9.478, 1.321], [4.392, 3.214, 8.541], [1.436, 3.621, 3.521], [0.831, 8.394, 9.169], [3.952, 7.241, 6.635], [0.032, 0.949, 5.619], [1.93, 3.352, 9.585], [5.561, 10.43, 9.934], [9.874, 3.825, 9.703], [0.623, 1.191, 3.244], [4.451, 7.765, 10.209], [8.814, 10.461, 3.787], [8.168, 10.198, 9.868], [10.706, 5.849, 8.178], [5.734, 10.205, 3.761], [6.411, 8.541, 7.886], [2.702, 3.492, 6.457], [5.261, 1.692, 4.177], [0.85, 9.51, 3.798], [1.339, 8.384, 1.267], [8.923, 5.901, 4.247], [3.407, 9.966, 5.658], [7.807, 2.015, 4.824], [5.208, 5.909, 8.838], [5.945, 4.238, 0.012], [4.488, 1.682, 10.723], [3.437, 9.004, 3.408], [3.803, 4.211, 1.37], [4.047, 4.517, 4.088], [3.863, 0.898, 7.733], [5.208, 4.871, 6.273], [2.505, 6.135, 10.218], [8.304, 5.341, 0.921], [1.588, 0.7, 8.014], [7.041, 2.624, 9.139], [9.567, 9.961, 7.293], [2.926, 1.633, 4.914], [0.573, 2.803, 7.383], [10.083, 9.921, 1.472], [8.837, 7.907, 8.367], [3.554, 6.837, 1.888], [10.095, 0.913, 9.4], [9.495, 3.305, 3.234], [5.863, 6.503, 1.617], [7.087, 8.273, 2.848], [1.026, 4.35, 1.156], [2.679, 6.466, 4.542], [7.673, 10.535, 1.47], [0.531, 1.123, 0.763], [5.365, 7.079, 4.276], [7.877, 5.12, 8.969], [9.03, 2.099, 7.256], [2.689, 10.173, 0.151], [6.37, 2.21, 1.825], [7.958, 4.323, 6.514], [10.478, 4.347, 5.529], [6.972, 4.553, 3.553], [8.991, 2.177, 0.921], [3.319, 0.532, 2.294], [1.362, 9.208, 6.712], [0.683, 6.198, 3.013], [10.486, 6.56, 0.093], [9.33, 7.636, 2.315], [5.971, 2.475, 6.77], [7.429, 7.938, 0.025], [7.018, 0.237, 7.515], [3.389, 9.059, 8.472]], "Ta": [[10.475, 0.834, 7.593], [2.619, 2.51, 8.134], [3.983, 0.135, 4.062], [9.38, 0.423, 0.271], [4.816, 7.742, 8.237], [8.375, 4.013, 4.576], [5.054, 8.032, 2.696]]}}, "structure_relaxed_by_dft": {"cubic_cell_side_angstrom": 10.769, "positions_angstrom": {"Al": [[8.522, 9.227, 2.493], [7.469, 1.604, 6.538], [4.261, 0.003, 0.541], [0.066, 7.199, 1.714], [5.036, 3.03, 0.926], [10.649, 5.918, 4.587], [7.894, 9.506, 8.128], [2.752, 10.233, 7.313], [4.291, 6.06, 5.245], [10.465, 10.767, 4.175], [6.701, 9.53, 0.185]], "Hf": [[5.546, 1.249, 8.766], [0.181, 2.738, 1.98], [2.102, 8.354, 4.998], [7.023, 1.071, 3.149], [1.438, 10.345, 1.826], [1.167, 2.64, 5.198], [8.616, 6.673, 10.0], [4.525, 5.817, 0.14], [7.619, 6.318, 2.602], [9.642, 4.109, 7.692], [0.828, 4.98, 10.056], [7.866, 3.586, 10.73], [6.123, 4.284, 7.99], [4.503, 3.118, 5.331], [10.658, 7.957, 7.521], [2.572, 5.192, 2.765], [2.392, 8.232, 10.274]], "O": [[0.33, 7.225, 5.636], [5.231, 9.475, 1.361], [4.405, 3.188, 8.538], [1.452, 3.6, 3.508], [0.803, 8.376, 9.162], [3.902, 7.261, 6.577], [0.039, 0.947, 5.594], [1.933, 3.352, 9.565], [5.516, 10.374, 9.919], [9.832, 3.792, 9.734], [0.656, 1.175, 3.241], [4.442, 7.769, 10.187], [8.786, 10.479, 3.767], [8.127, 10.169, 9.845], [10.668, 5.816, 8.184], [5.83, 10.324, 3.829], [6.396, 8.508, 7.833], [2.708, 3.49, 6.429], [5.232, 1.844, 3.934], [0.852, 9.472, 3.803], [1.312, 8.351, 1.276], [8.909, 5.897, 4.248], [3.428, 9.964, 5.648], [7.782, 2.013, 4.83], [5.171, 5.921, 8.785], [5.875, 4.247, 10.659], [4.502, 1.667, 10.737], [3.461, 8.994, 3.415], [3.799, 4.215, 1.362], [4.03, 4.543, 4.071], [3.867, 0.891, 7.726], [5.187, 4.871, 6.273], [2.495, 6.115, 10.164], [8.251, 5.299, 0.958], [1.605, 0.717, 7.974], [7.052, 2.585, 9.129], [9.516, 9.908, 7.244], [2.975, 1.632, 4.911], [0.565, 2.788, 7.371], [10.053, 9.883, 1.497], [8.804, 7.872, 8.38], [3.5, 6.842, 1.832], [10.138, 0.813, 9.375], [9.476, 3.247, 3.239], [5.829, 6.446, 1.589], [7.027, 8.267, 2.83], [1.028, 4.35, 1.168], [2.662, 6.463, 4.504], [7.638, 10.537, 1.467], [0.559, 1.099, 0.762], [5.37, 7.036, 4.241], [7.846, 5.082, 8.973], [9.012, 2.059, 7.267], [2.673, 10.138, 0.165], [6.552, 2.399, 1.642], [7.932, 4.277, 6.531], [10.45, 4.325, 5.512], [6.951, 4.546, 3.599], [9.03, 2.134, 0.939], [3.33, 0.514, 2.287], [1.343, 9.229, 6.704], [0.656, 6.168, 3.011], [10.443, 6.527, 0.119], [9.276, 7.626, 2.335], [5.947, 2.451, 6.738], [7.404, 7.91, 0.051], [6.99, 0.225, 7.51], [3.352, 9.043, 8.463]], "Ta": [[10.465, 0.803, 7.556], [2.616, 2.506, 8.105], [4.035, 0.157, 4.043], [9.378, 0.39, 0.268], [4.783, 7.743, 8.192], [8.387, 4.009, 4.6], [5.005, 7.961, 2.652]]}}, "run_times": ["melt and quench on the learned potential PET-MAD-S 1.6 (with VASP's single points, to correct its pressure), 6 runs (97 to 103 atoms): 4,983 to 5,946 s each on 4 vCPUs (AMD EPYC).", "r²SCAN+rVV10 relaxation in VASP, 6 runs (97 to 103 atoms): 362 to 530 s each on 16 vCPUs (AMD EPYC, Intel Xeon).", "r²SCAN response to a field in VASP, 4 runs (97 to 103 atoms): 1,754 to 2,431 s each on 16 vCPUs (AMD EPYC).", "r²SCAN+rVV10 force constants in VASP, 4 runs (97 to 103 atoms): 635 to 1,042 s each on 16 vCPUs (AMD EPYC).", "r²SCAN+rVV10 elastic constants in VASP, 6 runs (97 to 103 atoms): 769 to 1,203 s each on 16 vCPUs (AMD EPYC, Intel Xeon).", "HSE06 levels in VASP, 4 runs (97 to 103 atoms): 186 to 282 s each on 16 vCPUs (AMD EPYC).", "r²SCAN optical spectrum in VASP, 4 runs (97 to 103 atoms): 655 to 924 s each on 16 vCPUs (AMD EPYC)."]}